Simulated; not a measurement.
{"formula": "NaNbCl6", "space_group": "P2_1/c", "property": "vacancy", "of": {"defect": "Na vacancy", "charge": 0}, "method": {"name": "r²SCAN+rVV10 supercell, relaxed in a fixed cell", "program": "dft", "known_error": "In 25 pure metals the vacancy's energy was 0.3 eV from the measured one on average and up to 1.1 eV off, and five vacancies other than O's in compounds with a gap were 0.2 to 1.1 eV too low; no alloy or metallic compound was checked, and of magnetic compounds only two oxides, whose O vacancies were 0.3 and 0.9 eV too high."}, "notes": ["Only the neutral defect was calculated, though in a crystal with a gap a charged one may cost less.", "The remaining notes are on the crystal's structure and ground state.", "The gap of a halide in r²SCAN+rVV10 is typically 25 to 35% too narrow, by our tests."], "structure": {"cell": {"a": 6.308, "b": 6.79, "c": 18.73, "beta": 91.15}, "sites": [["Na", "4e", 0.2033, 0.1878, 0.2527], ["Nb", "4e", 0.2592, 0.7145, 0.6129], ["Cl", "4e", 0.0506, 0.0345, 0.8461], ["Cl", "4e", 0.0816, 0.0097, 0.654], ["Cl", "4e", 0.1056, 0.7472, 0.0028], ["Cl", "4e", 0.3835, 0.6826, 0.7391], ["Cl", "4e", 0.4146, 0.0852, 0.0889], ["Cl", "4e", 0.4409, 0.1052, 0.4107]], "relaxed_in": "r²SCAN+rVV10", "starting_structure": "a measured one from the Crystallography Open Database"}, "values": {"formation_energy_with_its_atom_put_in_its_element_eV": null, "element_as": null, "change_of_net_moment_muB": null}, "ground_state": {"method": "r²SCAN+rVV10", "program": "dft", "energy_above_hull_meV_per_atom": 0, "magnetic_order": "none"}, "notes_on_the_results": {"notes": ["Its energy isn't settled. Of the 108 atoms over 5.0 Å away, it moves 1 by more than the 0.5 Å that is allowed. The largest such move is Cl's 0.50 Å, so the supercell may be too small for it, or the crystal unstable. In a supercell of 128 atoms that repeats every 13.6 Å, the calculation gave 5.15 eV for the vacancy, against bcc Na (space group Im-3m). The cell's net moment changed by 1.00 μB. A lone vacancy's energy in this crystal may be very different, so nothing here counts as a value. A learned potential (PET-OMat) gave DFT its first guess."]}, "run_times": {"this_property": ["The learned potential PET-OMat, relaxations of a supercell with a vacancy (127 atoms, 1 defect position): 88 s on 16 vCPUs (AMD EPYC).", "r²SCAN+rVV10 relaxation in a fixed cell, 5 runs (3 k-points): from 63 s (128 atoms, 6 steps) to 7.4 min (127 atoms, spin-polarised, 13 steps) on 16 vCPUs (AMD EPYC), summing to 17 min.", "r²SCAN+rVV10 single point, 8 runs: from 9 s (32 atoms, 36 k-points) to 3.0 min (127 atoms, 9 k-points, spin-polarised) on 16 vCPUs (AMD EPYC), summing to 11 min.", "r²SCAN+rVV10 single point (32 atoms, 12 k-points): 14 s on 4 vCPUs (AMD EPYC).", "Together these used 7.9 vCPU-hours.", "Its runs, timed or not, include those on the perfect crystal, but not any shared ones behind its element's energy."]}}